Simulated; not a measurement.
{"formula": "Sr2Au2In", "space_group": "P4/mbm", "property": "Bader charges", "method": {"name": "r²SCAN, with Bader's analysis of the density", "program": "our DFT code", "known_error": "In our tests on over 100 crystals, our DFT code's and VASP's mean charges of an element differed by 0.01 e in the median, and by about 0.3 e at most, in perchlorates, where our DFT code's match a calculation with all the electrons."}, "notes": ["A Bader charge is not an oxidation state: in a salt it's usually smaller, and in an alloy it also counts how the atoms share the space.", "Our own script averages the atoms' charges, and gives any maximum of the density on a bond between two like atoms of a non-metal or metalloid to those atoms.", "Electrons between the atoms, as in an electride, count as an atom's unless the density has a maximum there.", "The values leave out spin–orbit coupling."], "structure": {"cell": {"a": 8.167, "c": 4.172}, "sites": [["Sr", "4g", 0.1761, 0.6761, 0], ["Au", "4h", 0.3754, 0.8754, 0.5], ["In", "2b", 0, 0, 0.5]], "relaxed_in": "r²SCAN", "starting_structure": "a calculated one from the Alexandria database"}, "values": {"mean_charges_e": {"Sr": 1.38, "Au": -1.18, "In": -0.39}, "mean_basin_volumes_Å3": {"Sr": 19.3, "Au": 32.7, "In": 35.0}}, "ground_state": {"method": "r²SCAN", "program": "our DFT code", "energy_above_hull_meV_per_atom": 42, "magnetic_order": "none"}, "run_times": {"this_property": ["Our DFT code, r²SCAN single point with Bader charges (10 atoms, 288 k-points): 28 s on 4 vCPUs (AMD EPYC)."]}}